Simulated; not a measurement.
{"material": "amorphous Si₄₇Te₅₃", "family": "selector and phase-change alloys", "design": {"base": "Te", "second": "Si", "second_percent": 47, "third": null, "third_percent": 0, "fourth": null, "fourth_percent": 0}, "nominal_atomic_percent": {"Si": 47.0, "Te": 53.0}, "method": "One cell of this glass, which learned potentials quenched from the melt and DFT then relaxed. One cell's values scatter about the glass's. The melts were cooled under a load, which was chosen to bring six trial glasses near their measured densities. So fast a quench leaves more disorder than a real glass has, and the composition may really crystallise or unmix. VASP then calculated the cells in r²SCAN+rVV10 at one k-point, without spin. A cell counts as relaxed if no force is over 0.15 eV/Å. A learned potential proposes how the ions follow a strain or a field, and directions in which it slides are pinned. That can leave one cell's modulus a fifth too high. The moduli are Voigt's averages, an upper bound. Neighbours are counted within 0.4 Å of the sum of their covalent radii but not across four-membered rings, and their means are over the atoms. The mean bond length averages each kind of bond's median. The formation energy is from the elements' crystals and molecules, whose runs had their own cutoff and k-meshes, with no correction. The electrons' responses are plain r²SCAN's. The spectrum is of independent electrons on a finer mesh, with the empty bands raised by HSE06's shift. Tauc's line is fitted where α is 100,000 to 400,000 per cm. The index is at 1550 nm, from that spectrum alone. The index leaves out the defects' absorption, below the Tauc gap or under 0.25 eV in r²SCAN. A nearly gapless cell's index can be a fifth from the others'.", "check_against_measurements": {"summary": "Against measurements on chalcogenide films and glasses, this method's mean error, and its root-mean-square error in a change, were: density 3% low and 4% (32 cases, and 1 with no value); Young's modulus 14% low and 20% (32 cases); index 7% high and 11% (18 cases); dielectric constant κ 4% high and 24% (8 cases, and 2 with no value); Tauc gap 22% low and 29% (27 cases). Over amorphous materials of all sorts, they were 1% high and 2% for 50 bond lengths, and 1% high and 13% for 53 coordination numbers. Between like materials the Tauc gap did no better than predicting no change. There were too few cases to judge dielectric constant κ. No formation energy or thermal conductivity was compared.", "properties": {"density": {"bar": "met", "least_change_taken_as_resolved": "10%"}, "Young's modulus": {"bar": "missed, with an error in a change of 20%, against a bar of 13% and 44% for predicting no change", "least_change_taken_as_resolved": "22%"}, "refractive index": {"bar": "missed, with an error in a change of 11%, against a bar of 3.5% and 22% for predicting no change", "least_change_taken_as_resolved": "13%"}, "mean bond length": {"bar": "missed, with an error in a change of 2.7% among films, against a bar of 2% and 22% for predicting no change", "least_change_taken_as_resolved": "4%"}, "mean coordination number": {"bar": "missed, with an error in a change of 13% (15% among films), against a bar of 10% and 69% for predicting no change", "least_change_taken_as_resolved": "17%"}}, "failed": {"Tauc gap, between like materials": "an error in a change of 29%, against a bar of 9% and 24% for predicting no change"}}, "atoms_in_the_cell": {"Si": 47, "Te": 53}, "density_g_per_cm3": 4.187, "youngs_modulus_gpa": 29.166, "mean_coordination": 2.94, "mean_bond_length_angstrom": 2.489, "formation_energy_ev_per_atom": 0.05, "static_dielectric_constant": 11.169, "refractive_index": 3.075, "tauc_gap_ev": 1.259, "bulk_modulus_gpa": 21.138, "shear_modulus_gpa": 11.482, "electronic_dielectric_constant": 8.639, "hse06_gap_between_levels_at_gamma_ev": 1.001, "failures": [], "structure_from_the_learned_potential": {"cubic_cell_side_angstrom": 14.729, "positions_angstrom": {"Si": [[10.966, 4.527, 6.703], [10.073, 8.096, 6.919], [4.157, 14.647, 4.984], [13.832, 10.241, 13.169], [10.206, 0.485, 8.167], [4.191, 12.872, 3.402], [3.987, 8.093, 2.895], [8.509, 5.3, 10.687], [9.926, 6.612, 3.168], [8.12, 13.467, 0.91], [10.088, 7.166, 13.921], [11.151, 0.286, 3.781], [11.852, 12.697, 0.668], [4.294, 13.972, 7.248], [11.997, 4.414, 12.243], [12.524, 4.976, 4.977], [13.209, 13.125, 6.102], [4.139, 14.127, 1.376], [3.408, 5.319, 1.132], [9.159, 5.981, 6.643], [14.539, 14.294, 4.47], [13.938, 3.095, 5.046], [2.198, 11.743, 3.961], [4.279, 1.675, 2.019], [1.661, 9.257, 11.384], [3.351, 10.258, 10.043], [0.381, 5.498, 10.939], [5.933, 13.35, 0.016], [3.076, 10.414, 7.665], [10.59, 2.208, 6.606], [13.281, 12.537, 13.566], [1.868, 0.642, 4.863], [0.519, 12.853, 2.765], [11.941, 5.161, 8.703], [11.243, 0.119, 1.458], [10.599, 4.141, 10.381], [1.677, 11.705, 6.317], [1.736, 14.056, 1.085], [5.764, 13.464, 10.647], [8.799, 11.752, 8.375], [5.886, 11.375, 2.769], [13.243, 1.328, 3.683], [3.551, 7.129, 8.969], [0.999, 3.883, 12.554], [12.119, 13.665, 8.169], [2.092, 7.054, 10.793], [4.371, 4.138, 10.971]], "Te": [[3.845, 6.139, 12.352], [1.727, 1.658, 2.277], [8.64, 7.597, 11.878], [8.28, 13.894, 7.175], [13.161, 6.636, 12.013], [13.049, 1.735, 6.962], [13.63, 7.246, 5.231], [1.772, 13.912, 7.623], [10.368, 4.653, 14.147], [14.098, 10.773, 6.524], [13.455, 11.193, 2.034], [3.582, 12.413, 11.28], [11.225, 11.329, 8.705], [11.657, 4.915, 2.595], [11.252, 8.527, 4.613], [1.67, 3.048, 5.681], [13.588, 2.482, 12.474], [2.767, 2.269, 11.702], [1.446, 9.582, 13.895], [4.48, 7.533, 0.497], [1.829, 9.375, 3.195], [9.645, 11.632, 14.691], [3.865, 4.652, 8.536], [3.279, 5.779, 3.647], [13.136, 1.756, 1.174], [13.685, 14.264, 10.046], [11.751, 13.573, 11.888], [8.699, 7.714, 1.264], [7.916, 5.785, 4.468], [7.422, 5.565, 8.403], [6.793, 3.63, 11.699], [1.043, 4.873, 0.221], [5.624, 10.845, 0.266], [0.725, 13.929, 13.506], [5.115, 3.518, 0.522], [14.119, 10.061, 10.645], [11.108, 12.717, 4.793], [5.34, 0.693, 9.049], [11.591, 7.71, 8.884], [5.425, 1.948, 4.239], [5.359, 8.707, 9.84], [9.346, 1.861, 4.45], [9.885, 1.653, 10.419], [11.982, 8.899, 14.502], [7.735, 11.861, 10.679], [9.125, 0.993, 0.418], [14.411, 4.546, 8.715], [2.747, 8.071, 6.757], [6.124, 0.139, 12.728], [7.816, 12.904, 3.365], [5.262, 11.643, 7.135], [5.983, 9.175, 4.008], [8.142, 9.73, 6.952]]}}, "structure_relaxed_by_dft": {"cubic_cell_side_angstrom": 14.744, "positions_angstrom": {"Si": [[11.051, 4.637, 6.578], [10.045, 8.197, 6.712], [4.053, 14.673, 5.018], [13.752, 10.219, 13.225], [10.267, 0.562, 8.098], [4.143, 12.859, 3.467], [4.103, 8.108, 2.964], [8.618, 5.247, 10.557], [9.844, 6.788, 3.133], [8.081, 13.46, 0.905], [10.029, 7.104, 13.841], [11.108, 0.213, 3.783], [11.821, 12.664, 0.706], [4.204, 13.999, 7.273], [12.044, 4.387, 12.194], [12.672, 5.064, 4.885], [13.2, 13.086, 6.093], [4.117, 14.068, 1.416], [3.47, 5.293, 1.187], [9.194, 6.034, 6.542], [14.547, 14.243, 4.473], [13.825, 3.028, 4.964], [2.177, 11.687, 4.02], [4.24, 1.607, 2.037], [1.627, 9.265, 11.43], [3.28, 10.3, 10.073], [0.424, 5.455, 10.999], [5.898, 13.342, 0.026], [3.065, 10.435, 7.702], [10.678, 2.325, 6.59], [13.249, 12.511, 13.621], [1.802, 0.709, 4.774], [0.499, 12.762, 2.785], [12.034, 5.316, 8.57], [11.185, 0.073, 1.462], [10.759, 4.172, 10.254], [1.629, 11.683, 6.348], [1.73, 13.935, 1.094], [5.749, 13.549, 10.658], [8.805, 11.825, 8.388], [5.877, 11.399, 2.85], [13.205, 1.206, 3.661], [3.534, 7.131, 9.08], [1.024, 3.909, 12.68], [12.142, 13.735, 8.141], [2.104, 7.041, 10.918], [4.434, 4.122, 11.036]], "Te": [[3.982, 6.159, 12.403], [1.657, 1.569, 2.215], [8.749, 7.565, 11.699], [8.327, 13.973, 7.132], [13.225, 6.59, 12.083], [13.137, 1.858, 7.085], [14.345, 6.696, 5.505], [1.705, 13.869, 7.704], [10.315, 4.594, 14.035], [14.066, 10.724, 6.49], [13.453, 11.108, 2.037], [3.609, 12.423, 11.34], [11.23, 11.443, 8.784], [11.672, 5.164, 2.553], [10.818, 8.797, 4.376], [1.575, 3.162, 5.451], [13.659, 2.468, 12.472], [2.798, 2.286, 11.813], [1.374, 9.639, 13.936], [4.448, 7.543, 0.523], [1.878, 9.26, 3.383], [9.609, 11.544, 0.094], [3.898, 4.665, 8.602], [3.575, 5.746, 3.707], [13.094, 1.689, 1.166], [13.712, 14.251, 10.05], [11.796, 13.673, 11.952], [8.523, 7.574, 1.09], [7.893, 5.729, 4.409], [7.474, 5.485, 8.312], [6.878, 3.579, 11.668], [1.082, 4.914, 0.354], [5.648, 10.849, 0.332], [0.711, 13.844, 13.545], [5.087, 3.422, 0.507], [14.085, 10.036, 10.703], [11.111, 12.646, 4.759], [5.304, 0.736, 9.017], [11.629, 7.831, 8.661], [5.359, 1.937, 4.265], [5.301, 8.775, 9.974], [9.44, 1.964, 4.418], [10.014, 1.694, 10.361], [11.903, 8.836, 14.553], [7.867, 12.174, 10.731], [9.095, 0.953, 0.365], [14.613, 5.088, 8.557], [2.791, 8.08, 6.85], [5.974, 0.18, 12.79], [7.737, 13.052, 3.391], [5.237, 11.692, 7.151], [6.139, 9.179, 4.029], [8.043, 9.594, 7.45]]}}, "run_times": ["melt and quench on a learned NEP in LAMMPS, and an anneal on PET-MAD-S 1.6, 6 runs (100 atoms): 819 to 846 s each on 4 vCPUs (AMD EPYC).", "r²SCAN+rVV10 relaxation in VASP, 6 runs (100 atoms): 345 to 950 s each on 16 vCPUs (AMD EPYC, Intel Xeon).", "r²SCAN response to a field in VASP, 4 runs (100 atoms): 1,319 to 2,575 s each on 16 vCPUs (AMD EPYC).", "r²SCAN+rVV10 force constants in VASP, 4 runs (100 atoms): 460 to 742 s each on 16 vCPUs (AMD EPYC).", "r²SCAN+rVV10 elastic constants in VASP, 6 runs (100 atoms): 591 to 1,138 s each on 16 vCPUs (AMD EPYC).", "HSE06 levels in VASP, 4 runs (100 atoms): 125 to 269 s each on 16 vCPUs (AMD EPYC, Intel Xeon).", "r²SCAN optical spectrum in VASP, 4 runs (100 atoms): 526 to 951 s each on 16 vCPUs (AMD EPYC, Intel Xeon)."]}